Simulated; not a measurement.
{"formula": "Ba3WN3", "space_group": "P6_3/m", "property": "plasma frequency and Fermi velocity", "method": {"name": "r²SCAN+rVV10", "program": "The DFT code and BoltzTraP2 26.3.1", "known_error": "In our tests on 28 metals, its plasma frequencies missed the measured ones by 13% in the median and were mostly too high, most of all in the magnets Fe and FeSn, at 1.7 and 2.6 times the measured."}, "caution": "Some of these results are doubtful; see the notes after them.", "structure": {"cell": {"a": 8.338, "c": 5.598}, "sites": [["Ba", "6h", 0.356, 0.0947, 0.25], ["W", "2c", "1/3", "2/3", 0.25], ["N", "6h", 0.1229, 0.6882, 0.25]], "relaxed_in": "r²SCAN+rVV10", "starting_structure": "a calculated one from the Materials Project"}, "values": {"plasma_frequency_eV": null, "rms_fermi_velocity_1e5_m_per_s": null, "resistivity_times_mean_free_path_1e-16_ohm_m2": null}, "ground_state": {"method": "r²SCAN+rVV10", "program": "dft", "energy_above_hull_meV_per_atom": 31, "magnetic_order": "none"}, "notes_on_the_results": {"notes": ["The sums over the Fermi surface are at 300 K, without spin–orbit coupling. The plasma frequency is Drude's, unscreened. All electrons are taken to have one mean free path λ, which isn't calculated. Correlations that make electrons heavier are left out. The figures below failed a check, so they are only a guide, and aren't given as values.", "The plasma frequency is 0.28 eV in the ab plane and 2.10 along c, with a root mean square of 1.23. The root-mean-square velocity is 3.30 × 10⁵ m/s. On their own k-mesh, these sums have 0.13 states per eV and atom at the Fermi level.", "The resistivity times λ is 1700 × 10⁻¹⁶ Ω m² in the ab plane and 39.2 along c, with a harmonic mean of 112. A product of over 999 isn't given as a value, since it is only rough, and the k-mesh's noise can make it far too low.", "These figures aren't settled: between the two densest k-meshes that were used, the lowest, the middle and the highest plasma frequency differ by 0.00, 0.00 and 0.39 eV, and their root mean square by 18%.", "These figures fail our check of the slopes at some points, where the interpolated ones are about 7% too steep.", "The remaining notes are on the crystal's structure and ground state.", "The ground state's bands, in r²SCAN+rVV10, touch or overlap only slightly, and that functional can close a real gap."]}, "run_times": {"this_property": ["r²SCAN+rVV10 single point with band energies, 19 runs (14 atoms, 96 k-points): from 9 s (bands at 40 k-points) to 88 s (bands at 1,921 k-points) on 16 vCPUs (AMD EPYC), summing to 14 min.", "BoltzTraP2, band interpolation and Boltzmann transport, 5 runs (14 atoms, 2 bands): from 2 s (40 irreducible k-points) to 12 s (1,394 irreducible k-points) on 4 vCPUs (AMD EPYC), summing to 21 s.", "BoltzTraP2, band interpolation and Boltzmann transport, 2 runs (14 atoms, 2 bands): 62 s (3,936 irreducible k-points) and 9.1 min (11,526 irreducible k-points) on 32 vCPUs (AMD EPYC).", "Together these used 9.3 vCPU-hours."]}}